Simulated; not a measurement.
{"formula": "ErZn2", "space_group": "Imma", "property": "surface energy and work function", "of": {"face": "(1 0 1)", "terminations": ["Er, with Er at 0.21 Å beneath it as cut", "2 Zn, with 2 Zn at 1.26 Å beneath it as cut"]}, "method": {"name": "r²SCAN on a slab", "program": "our DFT code", "known_error": "In our r²SCAN tests, work functions were 0.2 eV too low on average and up to 0.7 (37 faces of 16 crystals), and five elements' mean surface energies within 21% of measurement; compounds' are untested."}, "notes": ["The surface stress is rough: in our test on one face of a metal, it went from 0.8 to 1.9 N/m with the mesh and the thickness.", "The cut breaks 39.7 Er–Zn (3.00 to 3.16 Å) and 6.6 Zn–Zn (2.53 Å) bonds per nm², for the two new faces together.", "The slab's two sides differ, so its energy and stress are their means, and any pair of numbers is in the order of the terminations.", "The slab is bare and stoichiometric. A learned potential (PET-OMat) chose its cut and starting positions, from which r²SCAN relaxed it, with its middle held. A reconstruction may have been missed, and no other thickness was tried.", "The remaining notes are on the crystal's structure and ground state.", "Er is calculated as trivalent, with its 4f electrons held in the core, so their moment and levels are left out. Its PAW file is pslibrary's, regenerated with an added f projector that was set by agreement with VASP."], "caution": "The crystal's structure or ground state is in some doubt; see the notes after the results.", "values": {"mean_surface_energy_J_per_m2": 1.54, "work_function_eV": [2.96, 3.74], "mean_tensile_surface_stress_averaged_over_directions_N_per_m": 0.2, "outer_atoms_move_out_from_slab_middle_A": [{"Er": -0.21}, {"Zn": -0.22}]}, "structure": {"cell": {"a": 4.389, "b": 6.957, "c": 7.489}, "sites": [["Er", "4e", 0, 0.25, 0.0277], ["Zn", "8h", 0, 0.0415, 0.666]], "relaxed_in": "r²SCAN", "starting_structure": "a calculated one from the Materials Project", "slab": {"atoms": 24, "thickness_A": 15.1, "surface_cell": {"a": 5.56, "b": 5.56, "gamma": 102.6}}}, "ground_state": {"method": "r²SCAN", "program": "our DFT code", "energy_above_hull_meV_per_atom": 0, "magnetic_order_without_4f_moments": "none"}, "notes_on_the_results": {"notes": ["Another cut of this face gives 1.59 J/m².", "The remaining notes are on the crystal's structure and ground state.", "Learned potentials relaxed some other structures of this formula and put them higher, and DFT didn't calculate them, so one may still be lower."]}, "run_times": {"this_property": ["The learned potential PET-OMat, first guess at the structure, which DFT may not use (6 atoms): 7 s on 4 vCPUs (Intel Xeon).", "The learned potential PET-OMat, screening and relaxations of candidate slabs, 3 runs (at most 112 atoms): from 34 s (1 face) to 3.8 min (12 faces) on 16 vCPUs (AMD EPYC), summing to 5.5 min.", "Our DFT code, r²SCAN relaxation in a fixed cell, 4 runs (cell with vacuum): from 25 s (18 atoms, 81 k-points, 5 steps) to 37 s (24 atoms, 49 k-points, 4 steps) on 16 vCPUs (AMD EPYC), summing to 2.0 min.", "Our DFT code, r²SCAN single point, 7 runs: from 16 s (6 atoms, 1,800 k-points) to 61 s (24 atoms, 100 k-points, cell with vacuum) on 16 vCPUs (AMD EPYC), summing to 3.5 min.", "Together these used 3.0 vCPU-hours.", "These runs were for 4 cuts of its faces together."]}}